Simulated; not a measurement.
{"conductor": "Ru (hcp)", "space_group": "P6_3/mmc (194)", "shape": "a free-standing (0001) film", "atoms_in_the_bare_cut's_repeat": "Ru3", "cover_on_the_upper_face": "F", "nominal_thickness_nm_at_r²SCAN's_lattice": 0.64, "series": ["The (0001) films of Ru (hcp), with F on the upper face", "Covers on the 0.64 nm (0001) film of Ru (hcp)"], "about": "The ballistic conductance counts the channels that are open along the current, with the atoms at rest. It's the most that this perfect periodic structure could pass, with ideal contacts, and isn't a resistivity: a real line conducts far less once it's longer than a mean free path, and roughness can scatter its surface's states most.", "method": "Plane-wave PAW DFT in VASP, in r²SCAN, PBEsol and RPBE, at 450 eV, with the datasets F and Ru_pv, about 13 Å of vacuum and no dipole correction. The structure is r²SCAN's, and in PBEsol and RPBE it's scaled evenly to that method's own bulk volume, without being relaxed again. The self-consistent run, which gives the work function, has a Gaussian smearing of 0.06 eV, and k-points that span 60 Å or more. In its fixed potential we took the bands and their slopes at 1370 k-points in r²SCAN, on a mesh that is 3 times as fine near the Fermi level. Our own script then continued each level linearly across its cell of that mesh, found the chemical potential at 300 K, and averaged the number of open channels over the electrons' energies. The bulk's values are calculated likewise, along the same direction. The nominal thickness is that of a layer that holds the conductor's atoms at the bulk's mean volume for an atom. The adsorption energy is over the bare film and half of a molecule of F2, at 0 K and with no zero-point energy, so a negative one binds. 1 fΩ m² is 10⁻¹⁵ Ω m², and one quantum is 77.5 µS.", "structure_found_by": "It's a flat cut through the crystal. It keeps r²SCAN's bulk lattice along its plane, in the shortest repeat. PBEsol relaxed all its atoms, both as cut and from a shaken start with no symmetry. The shaken one ended no lower, to within 4 meV, so r²SCAN then relaxed the other. Longer repeats and other packings weren't searched, so it needn't be the lowest form, and a real film might reconstruct or break up. One F atom in each 2 of those repeats was then set on the upper face at 6 places in turn, and the whole film was shaken and relaxed in PBEsol. Those ended up to 0.14 eV apart, and r²SCAN relaxed the lowest, in any symmetry that it nearly had and that cost it no energy. It did the same for the next that was over 0.02 eV higher, and this is the lower of the two. Other coverages, other orders and starts beneath the face weren't tried. The cover has one atom in every 2 repeats of the bare film, or 7.9 per nm². It's perfectly ordered, so it changes the bands but scatters nothing. Its atoms lie 2.7 Å apart, in rows that are 4.7 Å apart and run at 60° to [11-20] and 30° to [1-100]. r²SCAN's relaxation has 0.1 eV of smearing, and k-points that span 40 Å or more. With those it also tried a start with parallel moments and one with mixed signs. No moment of 0.1 μB stayed that lowers the cell by 3 meV, so the final runs start with no spin.", "tests": "Our sums gave free electrons' exact conductance within 1% in one, two and three dimensions, but they can miscount at a node or a small gap, usually upwards, unless the mesh there is very fine. Several metals' bulk conductances are within about 1% of those that a second code, our DFT code, gave by another method, and CoSi's and CuAl2's within 3%. A finer mesh moved most tested bulks' by at most about 1%. In seven films, of Cu, Ru, Mo, NiAl, MoP, CoSi and NbAs, a cutoff of 600 eV, 5 Å more vacuum, denser k-points or a finer mesh for the bands moved r²SCAN's conductance by at most 1.1%, its excess energy by 0.4% and its work function by 0.03 eV (0.7%). ", "lab_check": "The conductance hasn't been checked against measurements. The work functions missed our check, on 24 clean faces of ten elements, in films of 1.5 nm or more, against Derry, Kern and Worth's recommended values (as arXiv:1902.07811 quotes them). On average r²SCAN's were 0.28 eV (5.9%) off, PBEsol's 0.20 eV (4.2%) and RPBE's 0.41 eV (8.7%), mostly too low, where our mark was 5%. Their changes between faces were 38 to 43% off, against a mark of 35%, though about 89% had the right sign.", "results": {"r²SCAN": {"ballistic_conductance_along": {"[11-20]": {"in_quanta_of_2e2_over_h_per_nm_of_width": 11.7, "per_area_of_the_cross_section_per_fOhm_m2": 1.42, "the_bulk's_per_fOhm_m2": 1.46, "over_the_bulk's": 0.973, "over_the_bare_film's": 0.864, "quanta_with_the_chemical_potential_shifted_by_eV": {"-0.2": 11.4, "-0.1": 11.6, "+0.1": 11.9, "+0.2": 11.9}, "conductivity_over_the_bulk's_if_all_states_had_one_lifetime": 0.825}, "[1-100]": {"in_quanta_of_2e2_over_h_per_nm_of_width": 12.0, "per_area_of_the_cross_section_per_fOhm_m2": 1.45, "the_bulk's_per_fOhm_m2": 1.41, "over_the_bulk's": 1.03, "over_the_bare_film's": 0.906, "quanta_with_the_chemical_potential_shifted_by_eV": {"-0.2": 12.3, "-0.1": 12.2, "+0.1": 12.0, "+0.2": 11.8}, "conductivity_over_the_bulk's_if_all_states_had_one_lifetime": 0.902}}, "density_of_states_at_the_chemical_potential_per_eV_and_atom_of_the_conductor": 0.736, "the_bulk's_density_of_states": 0.771, "mean_of_the_two_faces'_work_functions_eV": 5.87, "adsorption_energy_eV_per_atom": -3.12}, "PBEsol": {"lengths_scaled_by": 0.9942, "ballistic_conductance_along": {"[11-20]": {"in_quanta_of_2e2_over_h_per_nm_of_width": 11.8, "per_area_of_the_cross_section_per_fOhm_m2": 1.44, "the_bulk's_per_fOhm_m2": 1.47, "over_the_bulk's": 0.977, "over_the_bare_film's": 0.862, "quanta_with_the_chemical_potential_shifted_by_eV": {"-0.2": 11.5, "-0.1": 11.7, "+0.1": 12.0, "+0.2": 12.0}, "conductivity_over_the_bulk's_if_all_states_had_one_lifetime": 0.828}, "[1-100]": {"in_quanta_of_2e2_over_h_per_nm_of_width": 12.0, "per_area_of_the_cross_section_per_fOhm_m2": 1.47, "the_bulk's_per_fOhm_m2": 1.42, "over_the_bulk's": 1.04, "over_the_bare_film's": 0.901, "quanta_with_the_chemical_potential_shifted_by_eV": {"-0.2": 12.4, "-0.1": 12.2, "+0.1": 12.0, "+0.2": 11.9}, "conductivity_over_the_bulk's_if_all_states_had_one_lifetime": 0.905}}, "density_of_states_at_the_chemical_potential_per_eV_and_atom_of_the_conductor": 0.742, "the_bulk's_density_of_states": 0.777, "mean_of_the_two_faces'_work_functions_eV": 5.84, "adsorption_energy_eV_per_atom": -2.98}, "RPBE": {"lengths_scaled_by": 1.0099, "ballistic_conductance_along": {"[11-20]": {"in_quanta_of_2e2_over_h_per_nm_of_width": 11.8, "per_area_of_the_cross_section_per_fOhm_m2": 1.41, "the_bulk's_per_fOhm_m2": 1.43, "over_the_bulk's": 0.982, "over_the_bare_film's": 0.872, "quanta_with_the_chemical_potential_shifted_by_eV": {"-0.2": 11.4, "-0.1": 11.7, "+0.1": 11.9, "+0.2": 12.0}, "conductivity_over_the_bulk's_if_all_states_had_one_lifetime": 0.826}, "[1-100]": {"in_quanta_of_2e2_over_h_per_nm_of_width": 12.0, "per_area_of_the_cross_section_per_fOhm_m2": 1.44, "the_bulk's_per_fOhm_m2": 1.38, "over_the_bulk's": 1.04, "over_the_bare_film's": 0.913, "quanta_with_the_chemical_potential_shifted_by_eV": {"-0.2": 12.3, "-0.1": 12.2, "+0.1": 11.9, "+0.2": 11.9}, "conductivity_over_the_bulk's_if_all_states_had_one_lifetime": 0.901}}, "density_of_states_at_the_chemical_potential_per_eV_and_atom_of_the_conductor": 0.821, "the_bulk's_density_of_states": 0.845, "mean_of_the_two_faces'_work_functions_eV": 5.64, "adsorption_energy_eV_per_atom": -2.65}}, "agreement_on_the_conductance_per_area": {"[11-20]": {"range_across_methods_as_percent_of_their_mean": 2, "it_is": "within 3% of the bulk's in at least one method"}, "[1-100]": {"range_across_methods_as_percent_of_their_mean": 2, "it_is": "within 3% of the bulk's in at least one method"}}, "inside_the_film": {"about": "In r²SCAN. The shares of the conductance along [11-20] weigh each state by its projections on the atoms' spheres, which favour d orbitals.", "layers": 3, "spacings_of_the_top_layers_in_the_bulk_and_here_A": [[2.132, 2.037], [2.132, 2.073]], "the_cover": {"atoms_per_nm2": 7.9, "height_over_the_conductor's_highest_atom_A": 1.66, "bonds_within_1.25_times_its_shortest_A": {"Ru": [2.09, 2.37, 2.37]}, "percent_of_the_conductance": 2.3}, "percent_of_the_conductance_by_layer_from_the_top": [["Ru2", 37.7], ["Ru2", 19.7], ["Ru2", 40.3]]}, "structure_in_r²SCAN": {"repeat_A": [[4.063, 2.3458, 0.0], [-1.3543, 2.3458, 0.0]], "currents'_directions": {"[11-20]": [1.0, 0.0, 0.0], "[1-100]": [0.0, -1.0, 0.0]}, "atoms_A": [["Ru", 1.433, 0.831, 7.575], ["Ru", 2.781, 1.61, 9.665], ["Ru", 1.377, 0.799, 11.683], ["Ru", 2.796, 3.182, 7.569], ["Ru", 4.146, 3.961, 9.625], ["Ru", 2.799, 3.184, 11.682], ["F", 0.277, 0.164, 13.347]]}, "run_times": ["r²SCAN relaxation of a bulk crystal, in VASP, 2 runs (2 atoms): 24 to 67 s each on 16 vCPUs (AMD EPYC).", "r²SCAN bands of a bulk crystal, in VASP (2 atoms): 178 s on 16 vCPUs (AMD EPYC).", "PBEsol relaxation of a bulk crystal, in VASP, 2 runs (2 atoms): 9 to 29 s each on 16 vCPUs (AMD EPYC).", "PBEsol bands of a bulk crystal, in VASP (2 atoms): 74 s on 16 vCPUs (AMD EPYC).", "RPBE relaxation of a bulk crystal, in VASP, 2 runs (2 atoms): 18 to 44 s each on 16 vCPUs (AMD EPYC, Intel Xeon).", "RPBE bands of a bulk crystal, in VASP (2 atoms): 67 s on 16 vCPUs (AMD EPYC).", "PBEsol relaxation of a film, in VASP, 10 runs (3 to 7 atoms): 26 to 760 s each on 16 vCPUs (AMD EPYC, Intel Xeon).", "r²SCAN relaxation of a film, in VASP, 3 runs (3 to 7 atoms): 100 to 469 s each on 16 vCPUs (AMD EPYC).", "r²SCAN single point of a film, in VASP, 7 runs (3 to 7 atoms): 81 to 418 s each on 16 vCPUs (AMD EPYC, Intel Xeon).", "r²SCAN bands of a film, in VASP, 2 runs (3 to 7 atoms): 605 to 3,114 s each on 16 vCPUs (AMD EPYC, Intel Xeon).", "r²SCAN single point of a bulk crystal, in VASP (2 atoms): 41 s on 16 vCPUs (AMD EPYC).", "PBEsol bands of a film, in VASP, 2 runs (3 to 7 atoms): 236 to 1,691 s each on 16 vCPUs (AMD EPYC).", "PBEsol single point of a bulk crystal, in VASP (2 atoms): 17 s on 16 vCPUs (AMD EPYC).", "RPBE bands of a film, in VASP, 2 runs (3 to 7 atoms): 263 to 1,506 s each on 16 vCPUs (AMD EPYC).", "RPBE single point of a bulk crystal, in VASP (2 atoms): 25 s on 16 vCPUs (Intel Xeon).", "PBEsol relaxation of a film, in VASP, which ended unfinished (7 atoms): 1,244 s on 16 vCPUs (AMD EPYC).", "r²SCAN relaxation of a molecule, in VASP, 2 runs (2 atoms): 22 to 31 s each on 16 vCPUs (AMD EPYC).", "r²SCAN single point of a molecule, in VASP (2 atoms): 42 s on 16 vCPUs (AMD EPYC).", "PBEsol single point of a film, in VASP (3 atoms): 111 s on 16 vCPUs (AMD EPYC).", "PBEsol relaxation of a molecule, in VASP, 2 runs (2 atoms): 6 to 47 s each on 16 vCPUs (AMD EPYC).", "PBEsol single point of a molecule, in VASP (2 atoms): 12 s on 16 vCPUs (AMD EPYC).", "RPBE single point of a film, in VASP (3 atoms): 42 s on 16 vCPUs (AMD EPYC).", "RPBE relaxation of a molecule, in VASP, 2 runs (2 atoms): 8 to 17 s each on 16 vCPUs (AMD EPYC).", "RPBE single point of a molecule, in VASP (2 atoms): 12 s on 16 vCPUs (AMD EPYC)."]}